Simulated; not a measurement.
{"formula": "HfS2", "space_group": "R-3m", "property": "electronic permittivity and Born charges", "method": {"name": "HSE06 perturbation theory, with the ions held, on the structure from r²SCAN+rVV10", "program": "dft", "known_error": "In our tests of HSE06 on 19 crystals without moments, the electronic permittivity was typically 2% from the measured one, and at worst 35% too low."}, "notes": ["The indices and the reflectance, at normal incidence, hold well below the gap and above the vibrations, and the polarisability is by Clausius and Mossotti's relation. A single permittivity is a mean over directions, and the single index and the reflectance follow from the mean electronic permittivity. The principal indices are listed lowest first, and the birefringence is their spread.", "Tensors have x along a and y in the plane of a and b, and a Born tensor is that of the atom at its site's listed position, with a row for each direction of the field.", "The structure's stability wasn't tested in HSE06.", "The values leave out spin–orbit coupling.", "The remaining notes are on the crystal's structure and ground state.", "The gap in r²SCAN+rVV10 is typically 20 to 30% too narrow, by our tests."], "caution": "Some of these results are doubtful; see the notes after them.", "structure": {"cell": {"a": 3.633, "c": 18.021}, "sites": [["Hf", "3a", 0, 0, 0], ["S", "6c", 0, 0, 0.2536]], "relaxed_in": "r²SCAN+rVV10", "starting_structure": "a calculated one from the Alexandria database"}, "values": {"electronic_permittivity": 6.65, "refractive_index": 2.58, "principal_refractive_indices": [2.064, 2.8, 2.8], "birefringence": 0.736, "reflectance_below_the_gap": 0.195, "electronic_polarisability_Å3_per_formula_unit": 10.7, "electronic_permittivity_tensor": [[7.84, 0, 0], [0, 7.84, 0], [0, 0, 4.26]], "born_charges_e": [{"site": "Hf", "mean": 4.89, "tensor": [[6.38, 0, 0], [0, 6.38, 0], [0, 0, 1.93]]}, {"site": "S", "mean": -2.45, "tensor": [[-3.19, 0, 0], [0, -3.19, 0], [0, 0, -0.96]]}]}, "measured": ["Measured on HfS2 (CdI2 type, P-3m1): electronic permittivity 5.3 (in the basal plane, 298 K, infrared reflectance).", "Measured on HfS2 (P-3m1): electronic permittivity 6.2 (in the basal plane).", "Measured on HfS2 (P-3m1): refractive index 2.49."], "ground_state": {"method": "r²SCAN+rVV10", "program": "dft", "energy_above_hull_meV_per_atom": 7, "magnetic_order": "none"}, "notes_on_the_results": {"notes": ["Where the gap without exact exchange is narrow or closed, as it is here, HSE06's electronic permittivity can be far off.", "The remaining notes are on the crystal's structure and ground state.", "The crystal lies 7 meV per atom above another structure of this formula, in space group P-3m1."]}, "run_times": {"this_property": ["HSE06 single point (3 atoms, 64 k-points): 5 s on 16 vCPUs (AMD EPYC).", "HSE06 DFPT permittivity and Born charges with their ground state, 2 runs (3 atoms): 75 s (64 k-points) and 4.4 min (256 k-points, 864-point k-mesh for the field's response in a reduced basis, 48-point k-mesh for the exact exchange in that response) on 16 vCPUs (AMD EPYC).", "Together these used 91 vCPU-minutes."]}}